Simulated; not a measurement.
{"formula": "PuSe2Cl4", "space_group": "P-1", "property": "relaxed structure and formation energy", "method": {"name": "r²SCAN+rVV10", "program": "dft", "known_error": "On compounds of Pa to Cm in our tests, with or without rVV10, it missed over 50 measured formation enthalpies by 0.07 to 0.08 eV per atom and 147 volumes by 2.2% on average."}, "notes": ["DFT took every step of the relaxation. No distortion of lower symmetry was looked for, except any that an order of spins or orbitals brings, so the crystal may be unstable against one.", "The values with spin–orbit coupling rest on a further run, with no atom moved and the spins started along c. All the others leave it out. With Pa to Cm we haven't tested the coupling's effect on the formation energy against measurement, and it can differ much between functionals and between programs.", "The hull is built from a list of measured and predicted phases of these elements, in the same method. Most of those were relaxed by a learned potential and then loosely by DFT, which in a few left the potential's cell as it was.", "In our tests the cohesive energies of Th to Cm missed by up to 1 eV per atom.", "The density takes Pu's mass number as 244.", "The states at the Fermi level are averaged over about 0.1 eV.", "A label such as Cl1 counts that element's sites, in the structure's order.", "Our list of phases has no other structure of this formula, so none was compared.", "A partly filled 5f shell has several states in r²SCAN, and a calculation can end in one that is up to 0.1 eV per atom above the lowest, with another gap and another ranking of the magnetic orders.", "The moments on plutonium are the spins alone, without the orbital moment, which opposes the spin and is usually as large or larger. The real moments on plutonium, and their order, may be quite different, or they may vanish. With five 5f electrons plutonium's real moment is about 1 μB at most, and with six it is zero, so a larger spin here doesn't mean a larger real moment.", "Plutonium has no stable isotope, so this crystal is radioactive.", "r²SCAN+rVV10 can give a metal moments that are too large, or that the real one lacks, and can choose the wrong order."], "caution": "Some of these results are doubtful; see the notes after them.", "values": {"formation_energy_eV_per_atom": -1.402, "energy_above_hull_meV_per_atom": 135, "cohesive_energy_eV_per_atom": 3.45, "band_gap_eV": 0.0, "states_at_fermi_level_per_eV_per_atom": 0.81, "unenhanced_sommerfeld_coefficient_mJ_per_K2_per_mol_of_atoms": 1.91, "density_g_per_cm3": 4.24, "volume_Å3_per_atom": 30.42, "magnetic_order": "ferromagnetic", "kind_of_order_is_decided_in_this_method": false, "net_moment_μB_per_formula_unit": 4.47, "formation_energy_with_spin_orbit_eV_per_atom": -1.402, "band_gap_with_spin_orbit_eV": 0.0, "states_at_fermi_level_with_spin_orbit_per_eV_per_atom": 0.77, "dimensions_of_bonding": 1, "is_polar": false, "nearest_neighbours_Å": {"Se–Se": 2.36, "Pu–Cl": 2.56}, "neighbours": {"Pu": "6 Cl (2 at 2.56 and 4 at 2.69 Å) [PuCl₆ octahedron, angles 86 to 94°]", "Se": "2 Se at 2.36 and 2.41 Å (111° apart)", "Cl1": "1 Pu at 2.56 Å", "Cl2": "2 Pu at 2.69 Å (94° apart)"}, "shortest_distances_of_other_pairs_Å": {"Pu–Pu": 3.92}, "lowest_mixture_of_other_formulas": [{"formula": "PuCl4", "space_group": "C2/c", "share_of_atoms": 0.714, "formation_energy_eV_per_atom": -2.151, "structure_is_by_analogy": true}, {"formula": "Se", "share_of_atoms": 0.286}], "energy_above_that_mixture_meV_per_atom": 135, "lower_form_from_a_second_start": {"space_group": "P-1", "cell": {"a": 3.956, "b": 6.269, "c": 8.674, "alpha": 79.57, "beta": 88.02, "gamma": 107.95}, "sites": [["Pu", "1a", 0, 0, 0], ["Se", "2i", 0.305, 0.6021, 0.5178], ["Cl", "2i", -0.0529, 0.9282, 0.7188], ["Cl", "2i", 0.3445, 0.6943, 0.0813]]}}, "structure": {"cell": {"a": 3.923, "b": 6.928, "c": 8.039, "alpha": 86.14, "beta": 77.74, "gamma": 90.96}, "sites": [["Pu", "1a", 0, 0, 0], ["Se", "2i", 0.2571, 0.4043, 0.4858], ["Cl", "2i", 0.1735, 0.9141, 0.6897], ["Cl", "2i", 0.4613, 0.7402, 0.0708]], "relaxed_in": "r²SCAN+rVV10", "before_relaxation": {"source": "a calculated one from the Alexandria database", "space_group": "P-1", "cell": {"a": 4.053, "b": 7.267, "c": 9.103, "alpha": 86.9, "beta": 77.69, "gamma": 89.27}, "sites": [["Pu", "1a", 0, 0, 0], ["Se", "2i", 0.2571, 0.4154, 0.4891], ["Cl", "2i", 0.1327, 0.926, 0.726], ["Cl", "2i", 0.4796, 0.7592, 0.0538]]}}, "notes_on_the_results": {"notes": ["Through its 6 Cl, Pu shares edges with 2 Pu. That count leaves out Se.", "The strongest bonds, judged by their lengths, form chains, and the shortest contact between those is Se–Cl at 3.32 Å.", "Started from a learned potential's guess instead, DFT relaxes the crystal into another form, with space group P-1 and 28.61 Å³ per atom, which is 25 meV per atom lower, and which the energy above the hull doesn't count. That form is ferromagnetic, with moments of up to 4.20 μB within atomic spheres.", "Neighbours in that form: Pu has 6 Cl (2 at 2.56 and 4 at 2.69 Å) [PuCl₆ octahedron, angles 85 to 95°]. Se has 2 Se at 2.33 and 2.42 Å (113° apart). Cl1 has 1 Pu at 2.56 Å. Cl2 has 2 Pu at 2.69 Å (95° apart). The shortest Pu–Pu distance is 3.96 Å.", "In that form the strongest bonds, judged by their lengths, form chains, and the shortest contact between those is Se–Cl at 3.47 Å.", "The other values and the later notes are of the crystal, and not of that form.", "The formation energy is relative to distorted δ-Pu (not its usual form, antiferromagnetic in r²SCAN+rVV10, unlike the real metal), trigonal Se and Cl₂ molecules.", "The magnetic order is undecided, since the lowest states are too close to rank with confidence.", "r²SCAN puts the filled 5f levels of plutonium too high and the empty ones too low, which can close a gap, and then makes its magnetic order unreliable. Such salts are usually insulators, so the real crystal may well have a gap."]}, "run_times": {"relaxation_and_ground_state": ["The learned potential PET-OMat, first guess at the structure, which DFT may not use (7 atoms): 12 s on 4 vCPUs (AMD EPYC).", "r²SCAN+rVV10 single point, 2 runs (7 atoms, spin-polarised): 3.5 min (36 k-points) and 8.7 min (40 k-points) on 4 vCPUs (Intel Xeon).", "r²SCAN+rVV10 single point, 31 runs (spin-polarised, light settings): from 24 s (7 atoms, 162 k-points) to 2.6 min (28 atoms, 48 k-points) on 16 vCPUs (Intel Xeon), summing to 23 min.", "r²SCAN+rVV10 relaxation, unconverged, 2 runs (spin-polarised, 30 steps): 21 min (14 atoms, 120 k-points) and 30 min (7 atoms, 144 k-points) on 16 vCPUs (Intel Xeon).", "r²SCAN+rVV10 relaxation, 13 runs (spin-polarised): from 2.0 min (7 atoms, 72 k-points, 5 steps) to 35 min (7 atoms, 576 k-points, 20 steps) on 16 vCPUs (Intel Xeon), summing to 3.3 h.", "r²SCAN+rVV10 single point with band energies (7 atoms, 576 k-points, bands at 539 k-points, spin-polarised): 3.7 min on 16 vCPUs (Intel Xeon).", "r²SCAN+rVV10 single point with density of states (7 atoms, 96 k-points, 768-point k-mesh for the density of states, spin-polarised): 64 s on 16 vCPUs (Intel Xeon).", "r²SCAN+rVV10+SOC single point with density of states (7 atoms, 96 k-points, 768-point k-mesh for the density of states): 6.0 min on 16 vCPUs (Intel Xeon).", "Together these used 77 vCPU-hours."]}}